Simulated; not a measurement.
{"formula": "CuAuIn2S4", "space_group": "Fmm2", "property": "elastic stiffness", "method": {"name": "r²SCAN, from the stresses under strains of about 1% with the atoms relaxed, at 0 K", "program": "dft", "known_error": "In our tests of r²SCAN on semiconductors and insulators without moments, the bulk modulus was typically 6% from the measured one (167 crystals), and the shear modulus 4%, mostly too high (57)."}, "notes": ["The constants are the independent ones, in Voigt's notation, with x along a and y in the plane of a and b.", "The first three moduli are a polycrystal's, as Hill's means of Reuss's and Voigt's bounds, and they give the sound speeds and the Debye temperature. The hydrostatic bulk modulus is a single crystal's, in the limit of zero pressure. The minimum conductivity is Cahill's estimate of what vibrations alone would carry in the same solid fully disordered, at high temperature, and isn't the crystal's.", "An elastically stable crystal can still have unstable vibrations.", "The values leave out spin–orbit coupling.", "The remaining notes are on the crystal's structure and ground state.", "r²SCAN puts Cu's and Ag's filled d levels too high, so such a compound's gap is typically 0.6 to 1.1 eV too narrow, and can close."], "caution": "Some of these results are doubtful; see the notes after them.", "values": {"bulk_modulus_GPa": 53.7, "shear_modulus_GPa": 18.8, "young_modulus_GPa": 50.5, "poisson_ratio": 0.34, "elastically_stable": true, "elastic_constants_GPa": {"C11": 133, "C12": 25.8, "C13": 46.2, "C22": 74.9, "C23": 39.3, "C33": 67.8, "C44": 27.3, "C55": 20.8, "C66": 7.2}, "density_g_per_cm3": 5.62, "hydrostatic_bulk_modulus_GPa": 52.1, "bulk_modulus_bounds_GPa": [52.1, 55.3], "shear_modulus_bounds_GPa": [15.6, 22.0], "universal_anisotropy_index": 2.1, "bulk_over_shear_modulus": 2.86, "young_moduli_along_x_y_z_GPa": [101, 52.1, 38.6], "linear_compressibilities_along_x_y_z_per_TPa": [3.23, 8.13, 7.84], "longitudinal_sound_speed_km_per_s": 3.74, "transverse_sound_speed_km_per_s": 1.83, "mean_sound_speed_km_per_s": 2.05, "debye_temperature_K": 216, "minimum_lattice_thermal_conductivity_W_per_m_K": 0.51}, "structure": {"cell": {"a": 7.994, "b": 7.987, "c": 11.441}, "sites": [["Cu", "4a", 0, 0, 0], ["Au", "4a", 0, 0, 0.4008], ["In", "8b", 0.25, 0.25, 0.2263], ["S", "8c", 0, 0.2469, 0.0972], ["S", "8d", 0.2151, 0, 0.8612]], "relaxed_in": "r²SCAN", "starting_structure": "a calculated one from the Alexandria database"}, "ground_state": {"method": "r²SCAN", "program": "dft", "energy_above_hull_meV_per_atom": 51, "magnetic_order": "none"}, "notes_on_the_results": {"notes": ["The crystal is so anisotropic that its polycrystal's shear modulus, and what follows from that, is only a rough guide."]}, "run_times": {"this_property": ["r²SCAN relaxation in a fixed cell for the elastic constants, 7 runs (8 atoms, 288 k-points): from 8 s (1 step) to 28 s (6 steps) on 16 vCPUs (AMD EPYC), summing to 2.7 min."]}}